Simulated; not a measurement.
{"formula": "Na4LiPa3S8", "space_group": "R-3m", "property": "relaxed structure and formation energy", "method": {"name": "r²SCAN", "program": "dft", "known_error": "On compounds of Pa to Cm in our tests, with or without rVV10, it missed over 50 measured formation enthalpies by 0.07 to 0.08 eV per atom and 147 volumes by 2.2% on average. Its competing phases and elements may have used any of our builds. Put on one zero, their energies agreed within 0.13 meV per atom in nine of ten, but about one magnetic run in fifty ended in another state."}, "notes": ["A learned potential took the relaxation's first steps, and DFT finished it. No distortion of lower symmetry was looked for, except any that an order of spins or orbitals brings, so the crystal may be unstable against one.", "The values with spin–orbit coupling rest on a further run, with no atom moved and the spins started along c. All the others leave it out. With Pa to Cm we haven't tested the coupling's effect on the formation energy against measurement, and it can differ much between functionals and between programs.", "The hull is built from a list of measured and predicted phases of these elements, in the same method. Most of those were relaxed by a learned potential and then loosely by DFT, which in a few left the potential's cell as it was.", "In our tests the cohesive energies of Th to Cm missed by up to 1 eV per atom.", "The states at the Fermi level are averaged over about 0.1 eV.", "A label such as Na1 counts that element's sites, in the structure's order.", "The formation energy is relative to bcc Na, bcc Li, tetragonal Pa and orthorhombic S₈.", "Our list of phases has no other structure of this formula, so none was compared.", "Few compounds of Pa have been made, so a missing competing phase is likelier than usual.", "A partly filled 5f shell has several states in r²SCAN, and a calculation can end in one that is up to 0.1 eV per atom above the lowest, with another gap and another ranking of the magnetic orders.", "The moments on protactinium are the spins alone, without the orbital moment, which opposes the spin and is usually as large or larger. The real moments on protactinium, and their order, may be quite different, or they may vanish.", "Protactinium has no stable isotope, so this crystal is radioactive.", "r²SCAN puts the filled 5f levels of protactinium too high and the empty ones too low, which can close a gap, and then makes its magnetic order unreliable.", "r²SCAN can give a metal moments that are too large, or that the real one lacks, and can choose the wrong order."], "structure": {"cell": {"a": 7.968, "c": 19.954}, "sites": [["Na", "3a", 0, 0, 0], ["Na", "9e", 0.5, 0, 0], ["Li", "3b", 0, 0, 0.5], ["Pa", "9d", 0.5, 0, 0.5], ["S", "6c", 0, 0, 0.2445], ["S", "18h", 0.1643, 0.8357, 0.0903]], "relaxed_in": "r²SCAN", "before_relaxation": {"source": "a calculated one from the Alexandria database", "space_group": "R-3m", "cell": {"a": 7.939, "c": 20.097}, "sites": [["Na", "3a", 0, 0, 0], ["Na", "9e", 0.5, 0, 0], ["Li", "3b", 0, 0, 0.5], ["Pa", "9d", 0.5, 0, 0.5], ["S", "6c", 0, 0, 0.244], ["S", "18h", 0.1645, 0.8355, 0.0912]]}}, "values": {"formation_energy_eV_per_atom": -1.719, "energy_above_hull_meV_per_atom": 39, "cohesive_energy_eV_per_atom": 4.76, "band_gap_eV": 0.0, "states_at_fermi_level_per_eV_per_atom": 0.39, "unenhanced_sommerfeld_coefficient_mJ_per_K2_per_mol_of_atoms": 0.93, "density_g_per_cm3": 4.76, "volume_Å3_per_atom": 22.86, "magnetic_order": "ferromagnetic", "kind_of_order_is_decided_in_this_method": true, "net_moment_μB_per_formula_unit": 4.0, "formation_energy_with_spin_orbit_eV_per_atom": -1.718, "band_gap_with_spin_orbit_eV": 0.0, "states_at_fermi_level_with_spin_orbit_per_eV_per_atom": 0.43, "dimensions_of_bonding": 3, "is_polar": false, "nearest_neighbours_Å": {"Pa–S": 2.75, "Li–S": 2.79, "Na–S": 2.9}, "neighbours": {"Na1": "6 S at 2.90 Å [NaS₆ octahedron, angles 85 to 95°]", "Na2": "6 S (2 at 2.90 and 4 at 2.93 Å) [NaS₆ octahedron, angles 86 to 94°]", "Li": "6 S at 2.79 Å [LiS₆ octahedron]", "Pa": "6 S (4 at 2.75 and 2 at 2.78 Å) [PaS₆ octahedron]", "S1": "3 Pa at 2.78 Å and 3 Na at 2.90 Å", "S2": "2 Pa at 2.75 Å, 1 Li at 2.79 Å and 3 Na (1 at 2.90 and 2 at 2.93 Å)"}, "shortest_distances_of_other_pairs_Å": {"Na–Na": 3.98, "Li–Pa": 3.98, "Pa–Pa": 3.98}, "lowest_mixture_of_other_formulas": [{"formula": "Na2PaS3", "space_group": "C2/m", "share_of_atoms": 0.75, "formation_energy_eV_per_atom": -1.759, "structure_is_by_analogy": true}, {"formula": "Pa2S3", "space_group": "Pnma", "share_of_atoms": 0.156, "formation_energy_eV_per_atom": -1.901, "structure_is_by_analogy": true}, {"formula": "Li2S", "space_group": "Fm-3m", "share_of_atoms": 0.094, "formation_energy_eV_per_atom": -1.511, "structure_is_from": "the Materials Project"}], "energy_above_that_mixture_meV_per_atom": 39}, "notes_on_the_results": {"notes": ["Through its 6 S, Na1 shares edges with 6 Na and 6 Pa, and corners with 6 Li. Through its 6 S, Na2 shares edges with 6 Na, 2 Li and 4 Pa, and corners with 6 Pa. Through its 6 S, Li shares edges with 6 Na and 6 Pa, and corners with 6 Na. Through its 6 S, Pa shares edges with 6 Na, 2 Li and 4 Pa, and corners with 6 Na."]}, "run_times": {"relaxation_and_ground_state": ["The learned potential PET-MAD, first guess at the structure, which DFT may not use (16 atoms): 12 s on 4 vCPUs (AMD EPYC).", "r²SCAN single point, 4 runs (16 atoms): from 14 s (108 k-points, light settings) to 43 s (100 k-points, spin-polarised, light settings) on 4 vCPUs (Intel Xeon), summing to 2.1 min.", "r²SCAN single point, 11 runs (spin-polarised): from 9 s (16 atoms, 108 k-points, light settings) to 63 s (32 atoms, 64 k-points) on 16 vCPUs (Intel Xeon), summing to 6.6 min.", "r²SCAN relaxation, 7 runs (spin-polarised): from 13 s (16 atoms, 5×5×5 k-mesh, 2 steps) to 10 min (32 atoms, 64 k-points, 17 steps) on 16 vCPUs, summing to 18 min.", "r²SCAN single point with band energies, 2 runs (16 atoms, 700 k-points, spin-polarised): 54 s (bands at 90 k-points) and 59 s (bands at 20 k-points) on 16 vCPUs (Intel Xeon).", "r²SCAN single point with density of states (16 atoms, 4×4×4 k-mesh, 8×8×8 k-mesh for the density of states, spin-polarised): 42 s on 16 vCPUs (Intel Xeon).", "r²SCAN+SOC single point with density of states (16 atoms, 4×4×4 k-mesh, 8×8×8 k-mesh for the density of states): 73 s on 16 vCPUs (Intel Xeon).", "Together these used 7.6 vCPU-hours."]}}